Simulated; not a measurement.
{"film": "amorphous In–Mg–Zn oxide (In:Mg:Zn = 3:1:2)", "defect": "an oxygen vacancy", "series": "Oxygen vacancies in amorphous In–Mg–Zn oxide (In:Mg:Zn = 3:1:2), from site to site", "method": "Plane-wave PAW DFT in our DFT code, at the one k-point (¼, ¼, ¼) and at the film's own fixed lattice. r²SCAN found the structures, with the middle of a smooth cutoff at 330 eV in the searches and then at 540 eV. HSE06, DD-PBE0 and HISS are single points at those structures, at 510 eV. DD-PBE0 has 1/ε∞ = 0.265 of exact exchange, by the film's calculated ε∞, and HISS is a double range-separated hybrid. An even number of electrons was relaxed without spin, and then tested for a lower magnetic state in r²SCAN, but in the hybrids only at saddles with a narrow gap. \"HSE06, relaxed\" is no single point, but has each structure converged again in HSE06. At each charge DFT relaxed starting structures about the site, and for a full shell that stayed there a learned potential proposed more. The lowest form at the site was taken, which needn't be the lowest in the cell. Where hops were searched, it then settled, step by step, into any lower minimum that it reaches with its electrons kept, either over less than 0.2 eV or, if that minimum is no hop away, by a way no higher than its lowest hop. Values are for the settled form unless they say otherwise. A vacancy lies at that O site of the perfect film which is left over when all O are matched to those by the least movement, so it can move while trapped electrons stay on some of the same metals. An ionised one often settles at another site, and its main level then includes that move. Annealing, which wasn't done, would let an ionised one find lower sites and the glass close up further about it, and so raise its levels. Where no other start held two electrons, some moved metals or an O by 1 to 3 Å to make room for them, and how fast such a form arises is unknown. A formation energy has the Fermi level at the conduction edge, counts O from ½O₂ and H from ½H₂ at rest, and has Kumagai and Oba's correction for a charge's images. A level (q/q′) is the Fermi level at which those charges tie. Levels are counted from the same method's conduction edge in the perfect cell, with its atoms at rest, so a negative one is in the gap and a positive one in the band. That edge is at Γ, from a 2×2×2 mesh. Electrons that spread over more than a quarter of the atoms are the band's, and give no value. Atoms' shares and charges, lengths and harmonic wavenumbers are r²SCAN's. A free energy adds the ideal gas and three modes for each atom that comes or goes, and no other change in the film's vibrations or edges. To see whether the glass itself had relaxed, each full shell's form was undone, with any missing O put back in the best of up to 25 holes. A form one hop away wasn't, and may include such a gain. It's the end of one of the lowest few hops, and others may end lower. A metal counts as bonded to O and to H within 2.65 and 2.45 Å for In, 2.65 and 2.45 Å for Mg and 2.5 and 2.25 Å for Zn. A bond to O is broken or made if it passes that by 0.15 Å on both sides. Coordinates are in Å from the O, the vacant site, the H or the middle of two H.", "film's_making": "The film is modelled by 6 cubic and periodic cells of 162 atoms, with no surface and no hydrogen of their own. They're fully oxidised (In at +3, Mg at +2, Zn at +2), so no cation dopes them, and they have no carriers. A learned potential cooled each from a melt, at 30 K/ps from 1,900 to 700 K, at no pressure. Its cations began mixed at random, and cells so small can't show whether they would separate. 1 more of this film's cells was dropped for beginning to crystallise. r²SCAN relaxed the cells to zero pressure, though a cube keeps a shear stress, mostly of 1 to 2 GPa, and aged them: it put a vacancy (neutral, and +2) or a proton at each O, or a hydride beside each metal atom, relaxed, undid that and relaxed again, and kept forms that were over 0.04 eV lower with no O–O or metal–metal bond. A wider search can still find lower ones. A sputtered or ALD film isn't made so, and its structure may differ.", "known_errors": "A random sample of defects was repeated, across some tens of amorphous oxides of In or Sn with various other cations. At the same structures, 34 r²SCAN levels differed in VASP by 0.03 eV, and 70 formation energies by 0.05 (root mean squares; 2 and 4% of the gap). From each method's conduction edge, 136 levels lay on average 0.53 eV higher in r²SCAN than in the RPA with G₀W₀'s edge, and 0.38 higher in HSE06 (20 and 14% of G₀W₀'s gap). DD-PBE0's and HISS's differed from the RPA's by 2 and 4% of it (root mean squares), though their gaps are 19 and 23% wider. None of those was a one-electron level, or that of a hydroxyl's own search. The following tests are of the same methods in amorphous In–Ga–Zn oxides, and not in this film. At 34 sites r²SCAN's search was repeated with twice the effort and another seed. Of their 60 forms, 49 kept their energy within 0.05 eV. Seven came out lower, by up to 0.4 eV (about 30% of r²SCAN's gap), and four higher, by up to 0.75. Forms in five compositions were relaxed again in cells eight times as large, in r²SCAN at the lower cutoff and with no new search. Some bare vacancies then gave their electrons to the band, and fell by 0.4 to 1.5 eV (30% of r²SCAN's gap or more), so the small cell can hold forms that a film wouldn't. They were all three neutral ones whose filled level lay within 0.3 eV of the conduction edge, three of 13 from there to 0.7, and seven of nine at +1 within 0.6, but none of 13 deeper forms. With electrons kept at the defect, 39 levels moved by 0.05 eV (root mean square; 4% of that gap), and 81 formation energies by 0.06, but 20 others, in which more than five atoms move over 0.5 Å, by 0.18 (15%). Where the ionised vacancy barely stays at its site, how far it settles depends on the search. ", "lab_check": "Nothing that this method gives for defects in this film has been checked against measurements. Against six measured amorphous oxides with Sn or Mg, HSE06's gaps were on average 31% too narrow, and HISS's and DD-PBE0's 12 and 15% off (root mean squares). What follows is of the same method in oxides of In, Ga and Zn alone. We found no measured thermodynamic level or formation energy of this defect in an amorphous film, so those and their trends with composition are unchecked. In crystalline ZnO, each method makes the vacancy deep, with no stable +1 charge, as is observed. Its filled level's depth there was 32% (1.0 eV) less than its absorption peak's energy in HSE06, which misses our bar of 0.8 eV, and 9 to 11% less in DD-PBE0 and HISS. With no bar set, 53 neutral vacancies' filled levels in amorphous InGaZnO₄ were compared with the mean optical depths of states in two sorts of transistor, which were put down to vacancies only by comparison with DFT. On average HSE06's were 17 and 31% too shallow, DD-PBE0's 36 and 13% too deep, and HISS's within 15%. HSE06's gap of amorphous InGaZnO₄ is 21% under measured ones, and DD-PBE0's and HISS's are 8 to 9% over.", "cell": {"atoms": "In36 Mg12 Zn24 O90", "side_Å": 12.83, "film's_density_g/cm³": 5.93}, "site": "cell 6, site 120 (In3Zn), an O that was chosen at random, apart from its cell's others", "that_O_in_the_perfect_film": {"its_metals_(and_how_many_O_each_has)": "Zn at 2.00 Å (4 O), In at 2.15 Å (6 O), In at 2.20 Å (6 O), In at 2.22 Å (5 O)", "Bader_charge_e": -1.29, "electron's_potential_energy_over_the_mean_at_O_eV": -0.38, "atoms_within_3.5_Å_xyz": "O 0.00 0.00 0.00; Zn 0.81 1.27 -1.31; In -1.67 -0.94 -0.99; In -0.26 1.75 1.31; In 1.03 -1.91 0.49; O -0.72 2.56 -0.64; O -0.24 -2.53 -1.10; O -2.56 -1.26 0.95; O 2.81 -0.96 0.78; O 1.96 1.91 1.56; O -0.31 0.68 3.10; O 1.78 0.12 -2.67; In -1.33 -1.04 2.86; O 0.00 -2.51 2.23; O -1.08 -0.74 -3.17; O -2.86 1.68 1.01"}, "cell's_gap_eV": {"r²SCAN": 1.14, "HSE06": 2.17, "DD-PBE0": 3.0, "HISS": 3.03, "HSE06, relaxed": 2.23}, "calculated_static_permittivity_in_the_correction": 13.3, "charges": [{"charge": "+2", "starting_structures": "22, of which 22 went to another place or bonding", "has_settled_at_another_O_site": {"its_metals_(and_how_many_O_each_has)": "Zn at 1.97 Å (4 O), In at 2.11 Å (5 O), In at 2.18 Å (6 O), In at 2.62 Å (6 O)", "Bader_charge_e": -1.29, "electron's_potential_energy_over_the_mean_at_O_eV": 0.11}, "from_the_chosen_site_Å": 3.47, "film's_change": {"furthest_move": "O by 2.63 Å", "move_over_0.5_Å": "5 O, 2 Zn, 2 In and 1 Mg", "bonds_broken": "4 In–O, 1 Mg–O and 1 Zn–O", "bonds_made": "5 In–O, 2 Mg–O and 2 Zn–O"}, "atoms_within_3.5_Å_xyz": "Zn -0.05 1.74 0.39; O 1.13 1.02 -1.06; O 0.33 -2.36 -0.01; In -1.57 -1.88 0.66; In 2.69 0.08 0.35; O 1.62 1.44 1.63; O -1.47 1.89 1.59; In -0.11 0.79 -2.86; O -0.26 -1.26 -2.88; O -2.49 -1.48 -1.23; O -2.74 -0.65 1.72; O -1.93 1.56 -2.22; O 2.87 -1.57 -0.94; In 1.23 -2.53 -1.92", "formation_energy_eV": {"r²SCAN": 2.32, "HSE06": 2.33, "DD-PBE0": 3.06, "HISS": 3.2, "HSE06, relaxed": 2.41}, "of_which_the_images'_correction_in_r²SCAN_eV": 0.31, "formation_energy_at_the_chosen_site,_before_it_settles_eV": {"r²SCAN": 3.24, "HSE06": 3.08, "DD-PBE0": 3.8, "HISS": 3.77, "HSE06, relaxed": 3.17}}, {"charge": "+1", "starting_structures": "3, of which 3 gave electrons to the conduction band", "no_form": "r²SCAN found none here, and the hybrids weren't tried."}, {"charge": "0", "starting_structures": "34, of which 9 gave electrons to the conduction band", "trapped_electrons": {"of_the_highest_filled_level": "In with 4 O has 21% (and gains 0.73 e), Zn with 3 O has 10% (and gains 0.24 e)", "closest_of_those_metals": "In–Zn at 2.84 Å, against 3.34 in the perfect film"}, "film's_change": {"furthest_move": "Zn by 0.67 Å", "move_over_0.5_Å": "1 Zn, 3 In and 1 O", "bonds_broken": "2 In–O, 1 Mg–O and 1 Zn–O", "bonds_made": "2 In–O and 2 Zn–O"}, "atoms_within_3.5_Å_xyz": "In -1.21 -0.66 -0.90; Zn 0.76 1.35 -1.35; In -0.29 1.80 1.31; O -0.74 2.53 -0.63; O 0.10 -2.60 -1.02; In 1.29 -2.38 0.85; O -2.45 -1.20 0.91; O 2.78 -0.97 0.68; O -0.27 0.63 3.01; O 1.93 1.85 1.56; O 1.74 0.18 -2.63; In -1.34 -1.06 2.86; O -1.10 -0.78 -3.17; O -2.86 1.71 1.03; O -0.13 -2.63 2.30", "trapped_electrons'_Kohn–Sham_level_eV": {"r²SCAN": -0.45, "HSE06": -0.94, "DD-PBE0": -1.67, "HISS": -1.33, "HSE06, relaxed": -1.05}, "formation_energy_eV": {"r²SCAN": 3.87, "HSE06": 3.6, "DD-PBE0": 3.65, "HISS": 4.05, "HSE06, relaxed": 3.6}}], "level_(+2/0)_from_the_conduction_edge_eV": {"r²SCAN": 0.77, "HSE06": 0.64, "DD-PBE0": 0.29, "HISS": 0.43, "HSE06, relaxed": 0.6}, "stable_charge_at_the_conduction_edge,_before_any_hop": {"r²SCAN": "+2", "HSE06": "+2", "DD-PBE0": "+2", "HISS": "+2", "HSE06, relaxed": "+2"}, "those_methods_agree_on_it": true, "levels_with_every_charge_at_the_chosen_site_eV": {"(+2/0)": {"r²SCAN": 0.31, "HSE06": 0.26, "DD-PBE0": -0.08, "HISS": 0.14, "HSE06, relaxed": 0.21}}, "notes": ["At charge 0, r²SCAN's search found a way under 0.2 eV high on which it gives electrons to the conduction band."], "note_on_the_runs": "A run of rough relaxations has up to four, with the time of all and the steps of the longest.", "run_times": ["rough r²SCAN relaxations of a search, in our DFT code, 47 runs (161 to 162 atoms): 57 to 2,194 s each on 4 vCPUs (AMD EPYC, AMD EPYC 9755, Intel Xeon).", "relaxations with a learned potential, and not DFT (161 atoms): 8 s on one shared H100.", "r²SCAN relaxation and single point, in our DFT code, 5 runs (161 to 162 atoms): 154 to 421 s each on 8 vCPUs (AMD EPYC, Intel Xeon).", "single points in HSE06, DD-PBE0, HISS, with the search for lower states, in our DFT code, 4 runs (161 to 162 atoms): 41 to 45 s each on one H100.", "HSE06 relaxation and single point, in our DFT code, 4 runs (161 to 162 atoms): 21 to 24 s each on one H100.", "the molecule O₂ in each method, in our DFT code (2 atoms): 48 s on one H200.", "r²SCAN force constants by finite differences, in our DFT code (162 atoms): 339 s on 8 vCPUs (Intel Xeon).", "single points in r²SCAN, HSE06, DD-PBE0, HISS, with the search for lower states, in our DFT code (162 atoms): 123 s on one H100.", "single points in HSE06, with the search for lower states, in our DFT code (162 atoms): 38 s on one H100."]}